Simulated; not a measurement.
{"formula": "Rb3TlPu3Se8", "space_group": "R-3m", "property": "relaxed structure and formation energy", "method": {"name": "r²SCAN+rVV10", "program": "dft", "known_error": "On compounds of Pa to Cm in our tests, with or without rVV10, it missed over 50 measured formation enthalpies by 0.07 to 0.08 eV per atom and 147 volumes by 2.2% on average."}, "notes": ["A learned potential took the relaxation's first steps, and DFT finished it. No distortion of lower symmetry was looked for, except any that an order of spins or orbitals brings, so the crystal may be unstable against one.", "The values with spin–orbit coupling rest on a further run, with no atom moved and the spins started along c. All the others leave it out. With Pa to Cm we haven't tested the coupling's effect on the formation energy against measurement, and it can differ much between functionals and between programs.", "The hull is built from a list of measured and predicted phases of these elements, in the same method. Most of those were relaxed by a learned potential and then loosely by DFT, which in a few left the potential's cell as it was.", "In our tests the cohesive energies of Th to Cm missed by up to 1 eV per atom.", "Without spin–orbit coupling, which lowers free atoms of Tl, Pb, Bi and Po, the cohesive energy is too high.", "The density takes Pu's mass number as 244.", "The states at the Fermi level are averaged over about 0.1 eV.", "A label such as Se1 counts that element's sites, in the structure's order.", "The formation energy is relative to bcc Rb, hcp Tl, distorted δ-Pu (not its usual form, antiferromagnetic in r²SCAN+rVV10, unlike the real metal) and trigonal Se.", "Our list of phases has no other structure of this formula, so none was compared.", "A partly filled 5f shell has several states in r²SCAN, and a calculation can end in one that is up to 0.1 eV per atom above the lowest, with another gap and another ranking of the magnetic orders.", "The moments on plutonium are the spins alone, without the orbital moment, which opposes the spin and is usually as large or larger. The real moments on plutonium, and their order, may be quite different, or they may vanish. With five 5f electrons plutonium's real moment is about 1 μB at most, and with six it is zero, so a larger spin here doesn't mean a larger real moment.", "Plutonium has no stable isotope, so this crystal is radioactive.", "r²SCAN puts the filled 5f levels of plutonium too high and the empty ones too low, which can close a gap, and then makes its magnetic order unreliable.", "r²SCAN+rVV10 can give a metal moments that are too large, or that the real one lacks, and can choose the wrong order."], "caution": "Some of these results are doubtful; see the notes after them.", "values": {"formation_energy_eV_per_atom": -1.468, "energy_above_hull_meV_per_atom": 54, "cohesive_energy_eV_per_atom": 3.97, "band_gap_eV": 0.0, "states_at_fermi_level_per_eV_per_atom": 0.64, "unenhanced_sommerfeld_coefficient_mJ_per_K2_per_mol_of_atoms": 1.5, "density_g_per_cm3": 6.18, "volume_Å3_per_atom": 32.68, "magnetic_order": "ferromagnetic", "kind_of_order_is_decided_in_this_method": false, "net_moment_μB_per_formula_unit": 13.82, "formation_energy_with_spin_orbit_eV_per_atom": -1.462, "band_gap_with_spin_orbit_eV": 0.0, "states_at_fermi_level_with_spin_orbit_per_eV_per_atom": 0.84, "dimensions_of_bonding": 3, "is_polar": false, "nearest_neighbours_Å": {"Pu–Se": 2.87, "Tl–Se": 2.92, "Rb–Se": 3.41}, "neighbours": {"Rb": "6 Se (2 at 3.41 and 4 at 3.45 Å) [RbSe₆ octahedron, angles 76 to 104°]", "Tl": "6 Se at 2.92 Å [TlSe₆ octahedron, angles 86 to 94°]", "Pu": "6 Se (4 at 2.87 and 2 at 2.91 Å) [PuSe₆ octahedron, angles 86 to 94°]", "Se1": "3 Pu at 2.91 Å and 3 Rb at 3.41 Å", "Se2": "2 Pu at 2.87 Å, 1 Tl at 2.92 Å and 2 Rb at 3.45 Å"}, "lowest_mixture_of_other_formulas": [{"formula": "RbPuSe2", "space_group": "R-3m", "share_of_atoms": 0.567, "formation_energy_eV_per_atom": -1.82, "structure_is_by_analogy": true}, {"formula": "RbPu2Se6", "space_group": "Immm", "share_of_atoms": 0.225, "formation_energy_eV_per_atom": -1.411, "structure_is_by_analogy": true}, {"formula": "RbTlSe2", "space_group": "I4/mcm", "share_of_atoms": 0.133, "formation_energy_eV_per_atom": -0.816, "structure_is_by_analogy": true}, {"formula": "Tl4PuSe4", "space_group": "C2/m", "share_of_atoms": 0.075, "formation_energy_eV_per_atom": -0.864, "structure_is_from": "Alexandria"}], "energy_above_that_mixture_meV_per_atom": 54}, "structure": {"cell": {"a": 8.438, "c": 23.848}, "sites": [["Rb", "9d", 0.5, 0, 0.5], ["Tl", "3a", 0, 0, 0], ["Pu", "9e", 0.5, 0, 0], ["Se", "6c", 0, 0, 0.2668], ["Se", "18h", 0.1644, 0.8356, 0.6016]], "relaxed_in": "r²SCAN+rVV10", "before_relaxation": {"source": "a calculated one from the Alexandria database", "space_group": "R-3m", "cell": {"a": 8.541, "c": 23.914}, "sites": [["Rb", "9d", 0.5, 0, 0.5], ["Tl", "3a", 0, 0, 0], ["Pu", "9e", 0.5, 0, 0], ["Se", "6c", 0, 0, 0.2687], ["Se", "18h", 0.156, 0.844, 0.602]]}}, "notes_on_the_results": {"notes": ["Through its 6 Se, Tl shares edges with 6 Pu. Through its 6 Se, Pu shares edges with 2 Tl and 4 Pu. That count leaves out Rb.", "The magnetic order is undecided, since the lowest states are too close to rank with confidence.", "Spin–orbit coupling's change in the states at the Fermi level is so large that it may come from a sharp peak in the density of states, and is then unreliable."]}, "run_times": {"relaxation_and_ground_state": ["The learned potential PET-OMat, first guess at the structure, which DFT may not use (15 atoms): 16 s on 4 vCPUs (AMD EPYC).", "r²SCAN+rVV10 single point (15 atoms, 25 k-points, spin-polarised): 3.0 min on 4 vCPUs (Intel Xeon).", "r²SCAN+rVV10 single point, 11 runs (spin-polarised): from 48 s (15 atoms, 98 k-points, light settings) to 26 min (60 atoms, 64 k-points, light settings) on 16 vCPUs, summing to 57 min.", "r²SCAN+rVV10 relaxation (15 atoms, 108 k-points, spin-polarised, 7 steps): 6.2 min on 16 vCPUs (Intel Xeon).", "r²SCAN+rVV10 single point with band energies, 2 runs (15 atoms, 6×6×6 k-mesh, spin-polarised): 2.9 min (bands at 65 k-points) and 3.4 min (bands at 42 k-points) on 16 vCPUs (Intel Xeon).", "r²SCAN+rVV10 single point with density of states (15 atoms, 50 k-points, 400-point k-mesh for the density of states, spin-polarised): 81 s on 16 vCPUs (Intel Xeon).", "r²SCAN+rVV10+SOC single point with density of states (15 atoms, 50 k-points, 400-point k-mesh for the density of states): 8.3 min on 16 vCPUs (Intel Xeon).", "Together these used 21 vCPU-hours."]}}